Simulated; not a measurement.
{"formula": "Ba2Sc2Bi2S", "space_group": "I4/mmm", "property": "surface energy and work function", "of": {"face": "(0 0 1)", "termination": "Ba, with Bi at 1.01 Å beneath it as cut"}, "method": {"name": "r²SCAN+rVV10 on a slab", "program": "dft", "known_error": "In our r²SCAN tests on four faces of Fe and Ni, work functions were 0.25 to 1.0 eV too low, and Fe's mean surface energy matched measurement; other magnets' are untested."}, "notes": ["The slab was started in the crystal's magnetic order, and no other was tried at the face.", "The surface stress is rough: in our test on one face of a metal, it went from 0.8 to 1.9 N/m with the mesh and the thickness.", "The cut breaks 8.2 Ba–Bi (3.75 Å) bonds per nm², for the two new faces together.", "The slab is bare and stoichiometric. A learned potential (PET-OMat) chose its cut and starting positions, from which r²SCAN+rVV10 relaxed it. A reconstruction may have been missed, and no other thickness was tried.", "The values leave out spin–orbit coupling."], "caution": "Some of these results are doubtful; see the notes after them.", "values": {"surface_energy_J_per_m2": 0.37, "work_function_eV": 1.97, "tensile_surface_stress_averaged_over_directions_N_per_m": 0.6, "outer_atoms_move_out_from_slab_middle_A": {"Ba": 0.0}}, "structure": {"cell": {"a": 4.948, "c": 17.868}, "sites": [["Ba", "4e", 0, 0, 0.1732], ["Sc", "4c", 0, 0.5, 0], ["Bi", "4e", 0, 0, 0.383], ["S", "2a", 0, 0, 0]], "relaxed_in": "r²SCAN+rVV10", "starting_structure": "a calculated one from the Alexandria database", "slab": {"atoms": 14, "thickness_A": 17.9, "surface_cell": {"a": 4.95, "b": 4.95, "gamma": 90.0}}}, "ground_state": {"method": "r²SCAN+rVV10", "program": "dft", "energy_above_hull_meV_per_atom": 21, "magnetic_order": "ferromagnetic", "kind_of_order_is_decided_in_this_method": false}, "notes_on_the_results": {"notes": ["Those differ slightly, which adds to the error of any difference between the runs, and can by itself fail a check.", "The atoms of so soft a crystal can stay where the learned potential left them, with forces under the limit, so the outer atoms' moves are unsure.", "The remaining notes are on the crystal's structure and ground state.", "The magnetic order is undecided, since the lowest states are too close to rank with confidence. DFT often gives a metal weak moments that the real one lacks, so this one's may not be real."]}, "run_times": {"this_property": ["The learned potential PET-OMat, first guess at the structure, which DFT may not use (7 atoms): 9 s on 4 vCPUs (Intel Xeon).", "The learned potential PET-OMat, screening and relaxations of candidate slabs, 3 runs (at most 96 atoms): from 40 s (1 face) to 2.1 min (13 faces) on 16 vCPUs (AMD EPYC), summing to 3.6 min.", "r²SCAN+rVV10 relaxation in a fixed cell, 7 runs (spin-polarised, cell with vacuum): from 23 s (14 atoms, 64 k-points, 5 steps) to 8.5 min (21 atoms, 32 k-points, 7 steps) on 16 vCPUs, summing to 29 min.", "r²SCAN+rVV10 single point (14 atoms, 121 k-points, spin-polarised, cell with vacuum): 2.7 min on 16 vCPUs (Intel Xeon).", "r²SCAN+rVV10 single point, 11 runs (spin-polarised): from 62 s (7 atoms, 968 k-points) to 3.9 min (21 atoms, 55 k-points, cell with vacuum) on 16 vCPUs, summing to 25 min.", "Together these used 16 vCPU-hours.", "These runs were for 7 cuts of its faces together."]}}